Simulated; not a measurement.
{"formula": "ZnIn2O4", "space_group": "Fd-3m", "property": "point defect", "of": {"defect": "N on O's site"}, "method": {"name": "HSE06 supercell at one k-point, with the atoms held where r²SCAN left them after a search in PBEsol, and corrected for its size", "program": "VASP 6.6.1, with our DFT code for the band gap and the permittivities, and pydefect 0.10.1 for the correction"}, "notes": ["Charges from +1 to −1 were calculated, in a supercell of 84 atoms whose images lie 10.9 Å apart. There, at one mean-value k-point, away from Γ, VASP relaxed nine defect structures with PBEsol, and then, with r²SCAN, the best at each charge that the defect held. A relaxation stops, often at its first step in the second functional, once it is predicted to gain under 4 meV more in the first or 8 meV in the second, and that gain is counted. One that runs out of steps may have up to 50 meV left. The size correction (after Kumagai and Oba) uses a static permittivity of 10.5.", "Each charge's spin was chosen at a k-point that splits degenerate levels, and in PBEsol unless another came close there, so a higher one may be the true one. Only the nearest neighbours are listed, so longer bonds may be left out.", "The remaining notes are on the crystal's structure and ground state.", "The gap of an oxide of Zn, Cd, In or tetravalent Sn in r²SCAN is often half the real one."], "caution": "Some of these results are doubtful; see the notes after them.", "structure": {"origin_choice": 2, "cell": {"a": 8.925}, "sites": [["Zn", "8a", 0.125, 0.125, 0.125], ["In", "16d", 0.5, 0.5, 0.5], ["O", "32e", 0.256, 0.256, 0.256]], "relaxed_in": "r²SCAN", "starting_structure": "a calculated one from the Materials Project"}, "values": {"host_band_gap_eV": 2.95, "stable_charges": [1, 0, -1], "transition_levels": [{"charges": "+1/0", "above_valence_band_eV": 1.17, "below_conduction_band_eV": 1.78}, {"charges": "0/-1", "above_valence_band_eV": 1.96, "below_conduction_band_eV": 0.99}]}, "ground_state": {"method": "r²SCAN", "program": "our DFT code", "energy_above_hull_meV_per_atom": 33, "magnetic_order": "none"}, "notes_on_the_results": {"notes": ["VASP then ran HSE06 on three of the defect's structures and on the perfect cell, with the atoms held. Those are the states that were stable in r²SCAN or might become so, and the hybrid hasn't tested any other charge. The valence-band top is the perfect cell's highest level, moved by r²SCAN's step from its k-point to the true top, and the gap of 3.0 eV is HSE06's by our DFT code.", "As the Fermi level rises through the gap, the defect's charge goes from +1 to 0, then −1. (+1/0) lies 1.17 eV above the valence-band top and 1.78 eV below the conduction-band bottom. (0/−1) lies 1.96 eV above the valence-band top and 0.99 eV below the conduction-band bottom.", "Counting from the valence-band top, the study from r²SCAN's energies, in the same gap, has (+1/0) at 1.31 eV; (0/−1) at 2.06 eV.", "At a charge of −1, it has 1 Zn at 1.94 Å and 3 In at 2.13 Å, where O had 1 Zn at 2.02 Å and 3 In at 2.18 Å. At a charge of 0, with one unpaired electron and 68% of the atoms' spin on one N, it has 1 Zn at 1.97 Å and 3 In at 2.19 to 2.26 Å, where O had 1 Zn at 2.02 Å and 3 In at 2.18 Å. At a charge of +1, with two unpaired electrons and 73% of the atoms' spin on one N, it has 1 Zn at 1.99 Å and 3 In at 2.36 Å, where O had 1 Zn at 2.02 Å and 3 In at 2.18 Å.", "HSE06 often makes so wide a gap too narrow, by a few tenths of an eV or, in the widest, by over 2 eV, so levels may lie further from one edge or both than is given, and one just inside the true gap may be missed.", "The remaining notes are on the crystal's structure and ground state.", "Learned potentials relaxed some other structures of this formula and put them higher, and DFT didn't calculate them, so one may still be lower."], "on_the_method": {"known_error": "Only two deep acceptors' levels were checked, which were 0.06 and 0.13 eV deeper than measured."}}, "run_times": {"this_property": ["Our DFT code, r²SCAN single point (14 atoms, 4×4×4 k-mesh): 4 s on 4 vCPUs (Intel Xeon 6975P-C).", "Our DFT code, HSE06 single point (14 atoms, 4×4×4 k-mesh): 18 s on 16 vCPUs (Intel Xeon).", "Our DFT code, r²SCAN single point with band energies (14 atoms, 5×5×5 k-mesh, bands at 4 k-points): 6 s on 4 vCPUs (Intel Xeon 6975P-C).", "Our DFT code, r²SCAN DFPT Γ-point phonons, permittivity and Born charges with their ground state (14 atoms, 5×5×5 k-mesh, further k-points of its own for the field's response): 2.7 min on 4 vCPUs (AMD EPYC).", "pydefect, finite-size charge corrections, 11 runs: 2 to 3 s each on 4 vCPUs (AMD EPYC), summing to 24 s.", "Its runs, timed or not, include those on the perfect crystal, and the semilocal search for the defect's structures."]}}